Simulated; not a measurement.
{"formula": "YCu2O4", "space_group": "C2/c", "property": "surface energy and band edges", "of": {"face": "(1 1 0)", "terminations": ["O, with YO at 0.18 Å beneath it as cut", "O, with O at 0.93 Å and 3 Cu at 1.05 Å beneath it as cut"]}, "method": {"name": "r²SCAN on a slab", "program": "dft"}, "notes": ["The cut breaks 12.9 Y–O (2.36 to 2.40 Å) and 6.4 Cu–O (1.91 to 1.94 Å) bonds per nm², for the two new faces together.", "The slab's two sides differ, so its energy and stress are their means, and any pair of numbers is in the order of the terminations.", "The slab is bare and stoichiometric. A learned potential (PET-OMat) chose its cut.", "The remaining notes are on the crystal's structure and ground state.", "r²SCAN can choose the wrong magnetic order, or give one to a crystal that really has none."], "caution": "Some of these results are doubtful; see the notes after them.", "structure": {"cell": {"a": 7.843, "b": 9.561, "c": 5.599, "beta": 133.68}, "sites": [["Y", "4e", 0, 0.3752, 0.25], ["Cu", "4a", 0, 0, 0], ["Cu", "4c", 0.25, 0.25, 0], ["O", "8f", 0.154, 0.1786, 0.1954], ["O", "8f", 0.2106, 0.425, 0.0995]], "relaxed_in": "r²SCAN", "starting_structure": "a calculated one from the Materials Project", "slab": {"atoms": 70, "thickness_A": 24.4, "surface_cell": {"a": 5.6, "b": 6.18, "gamma": 64.0}}}, "values": {"mean_surface_energy_J_per_m2": null, "ionisation_energy_eV": null, "electron_affinity_eV": null}, "ground_state": {"method": "r²SCAN", "program": "dft", "energy_above_hull_meV_per_atom": 0, "magnetic_order": "antiferromagnetic"}, "notes_on_the_results": {"notes": ["As cut, the slab has an electric field inside, from a polar cut or from charge that passes between its sides, and it wasn't relaxed. Another termination of this face needn't have one. Such a field tilts a slab's levels, and makes its energy depend on its thickness. So its figures are unreliable, and none is given as a value.", "The remaining notes are on the crystal's structure and ground state.", "Without a U, the gap in r²SCAN of a compound with moments on an open d shell can be several times too narrow."], "on_the_method": {"known_error": "None applies, since it gives no value."}}, "run_times": {"this_property": ["The learned potential PET-OMat, first guess at the structure, which DFT may not use (14 atoms): 9 s on 4 vCPUs (AMD EPYC).", "The learned potential PET-OMat, screening and relaxations of candidate slabs, 3 runs (at most 96 atoms): from 1.9 min (1 face) to 6.8 min (13 faces) on 16 vCPUs (AMD EPYC), summing to 11 min.", "r²SCAN single point, 23 runs (spin-polarised): from 15 s (14 atoms, 210 k-points) to 14 min (70 atoms, 90 k-points, cell with vacuum) on 16 vCPUs (AMD EPYC), summing to 95 min.", "r²SCAN single point (140 atoms, 54 k-points, spin-polarised, cell with vacuum): 11 min on 32 vCPUs (AMD EPYC).", "r²SCAN relaxation in a fixed cell, 9 runs (spin-polarised, cell with vacuum): from 1.8 min (42 atoms, 16 k-points, 6 steps) to 8.3 min (70 atoms, 42 k-points, 6 steps) on 16 vCPUs (AMD EPYC), summing to 45 min.", "r²SCAN relaxation in a fixed cell (140 atoms, 24 k-points, spin-polarised, cell with vacuum, 4 steps): 5.3 min on 32 vCPUs (AMD EPYC).", "r²SCAN single point with band energies, 4 runs (spin-polarised): from 11 s (14 atoms, 128 k-points, bands at 1 k-point) to 12 min (70 atoms, 90 k-points, bands at 29 k-points, cell with vacuum) on 16 vCPUs (AMD EPYC), summing to 28 min.", "r²SCAN single point with band energies (14 atoms, 48 k-points, bands at 1 k-point, spin-polarised): 17 s on 4 vCPUs (AMD EPYC).", "r²SCAN single point with band energies (140 atoms, 54 k-points, bands at 17 k-points, spin-polarised, cell with vacuum): 17 min on 32 vCPUs (Intel Xeon).", "HSE06 single point with band energies (14 atoms, 48 k-points, bands at 4 k-points, spin-polarised): 49 s on 16 vCPUs (AMD EPYC).", "HSE06 single point, 2 runs (70 atoms, 6 k-points, spin-polarised, cell with vacuum): 95 to 99 min each on 32 vCPUs (AMD EPYC).", "HSE06 single point (42 atoms, 16 k-points, spin-polarised, cell with vacuum): 2.5 h on 16 vCPUs (AMD EPYC).", "HSE06 single point, with its SCF unconverged (84 atoms, 12 k-points, spin-polarised, cell with vacuum): 27 min on 32 vCPUs (AMD EPYC).", "HSE06 single point, unfinished (84 atoms, 12 k-points, spin-polarised, cell with vacuum): 10 h on 32 vCPUs (AMD EPYC).", "Together these used 543 vCPU-hours.", "These runs were for 5 cuts of its faces together."]}}